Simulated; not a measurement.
{"formula": "Tl3AlCr2Se6", "space_group": "C2/m", "property": "electric field gradients and quadrupole couplings", "method": {"name": "r²SCAN", "program": "dft", "known_error": "In our tests on 74 crystals, none a known magnet or with a U, 83 quadrupole couplings lay typically 10% from the measured ones, but small ones can be far off, and in four salts with nearly degenerate d orbitals Fe's Mössbauer splittings were mostly 1.6 to 3 times too large."}, "notes": ["The gradients are for atoms at rest. Vzz is the tensor's principal value of largest size. A coupling is the size of eQVzz/h, for the isotope's tabulated quadrupole moment Q (Stone, IAEA, INDC(NDS)-0833, 2021). A site's number counts its element's sites in the structure's order.", "Spin–orbit coupling is left out, which can move the gradients at and beside Tl. In our tests it moved some heavy elements' by next to nothing, and Bi's in Bi₂Se₃ by over half.", "We haven't compared a gradient at Tl1 and Tl2 with measurement, so the known error doesn't cover it.", "The gradients are those of the magnetic state, whose order, uneven filling of the orbitals or slight distortion can give a site a gradient or an asymmetry that the structure's symmetry forbids. Where it makes a site's atoms differ, the largest is given. An NQR line leaves out the hyperfine field of that order, which would split it.", "The remaining notes are on the crystal's structure and ground state.", "r²SCAN can give a metal moments that are too large, or that the real one lacks, and can choose the wrong order."], "caution": "Some of these results are doubtful; see the notes after them.", "values": {"sites": {"Tl1": {"Vzz_1e21_V_per_m2": -9.46, "asymmetry": 0.15}, "Tl2": {"Vzz_1e21_V_per_m2": -9.5, "asymmetry": 0.06}, "Al": {"Vzz_1e21_V_per_m2": 0.34, "asymmetry": 0.21, "Vzz_axis": "at 56° to its shortest bond (to Se)", "isotope": "27Al", "quadrupole_coupling_size_MHz": 1.19, "highest_NQR_line_MHz": 0.355}, "Cr": {"Vzz_1e21_V_per_m2": 0.73, "asymmetry": 0.04, "isotope": "53Cr", "quadrupole_coupling_size_MHz": 2.63, "highest_NQR_line_MHz": 1.32}, "Se1": {"Vzz_1e21_V_per_m2": -0.82, "asymmetry": 0.87}, "Se2": {"Vzz_1e21_V_per_m2": 0.52, "asymmetry": 0.56}}}, "structure": {"cell": {"a": 6.563, "b": 11.372, "c": 7.939, "beta": 106.02}, "sites": [["Tl", "2a", 0, 0, 0], ["Tl", "4g", 0, 0.334, 0], ["Al", "2d", 0, 0.5, 0.5], ["Cr", "4h", 0, 0.1666, 0.5], ["Se", "4i", 0.2269, 0, 0.6781], ["Se", "8j", 0.226, 0.3337, 0.679]], "relaxed_in": "r²SCAN", "starting_structure": "a calculated one from the Alexandria database"}, "ground_state": {"method": "r²SCAN", "program": "dft", "energy_above_hull_meV_per_atom": 36, "magnetic_order": "ferromagnetic", "kind_of_order_is_decided_in_this_method": false}, "notes_on_the_results": {"notes": ["By Löwdin's projections, Al's p orbital along the axis of Vzz holds 0.58 electrons, and the two across it 0.59 each on average. These counts move charge from anions to cations, so they compare only between sites with like neighbours, and to about 0.03 electron. In our tests an imbalance of under 0.2 electron followed the gradient poorly.", "At Tl1, Tl2, Cr, Se1 and Se2, a coarser mesh of k-points may change the gradient by up to a quarter, or by 0.04 × 10²¹ V/m² where it is small.", "Where the asymmetry is near 1, Vzz's sign and axis say little.", "The remaining notes are on the crystal's structure and ground state.", "The magnetic order is undecided, since the lowest states are too close to rank with confidence.", "The ground state's bands, in r²SCAN, touch or overlap only slightly, and that functional can close a real gap.", "Spin–orbit coupling takes the ground state's density of states at the Fermi level from 0.04 to 0.07 per eV per atom."]}, "run_times": {"this_property": ["r²SCAN single point with electric field gradients, 2 runs (12 atoms, spin-polarised): 76 s (640 k-points) and 76 s (384 k-points) on 16 vCPUs (Intel Xeon).", "r²SCAN single point (12 atoms, 384 k-points, spin-polarised): 86 s on 16 vCPUs (Intel Xeon).", "Together these used 63 vCPU-minutes."]}}